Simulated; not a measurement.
{"formula": "Ni14PtSn", "space_group": "Amm2", "property": "Mössbauer parameters", "of": {"nucleus": "119Sn"}, "method": {"name": "r²SCAN", "program": "dft", "known_error": "In our tests its isomer shifts missed 27 measured ones by 0.12 mm/s on average, and its splittings were typically a quarter off, and too large for tin(II)."}, "notes": ["The parameters are for atoms at rest. Velocities are for the γ ray of 23.87 keV. The splitting has the sign of eQVzz, for the excited level's tabulated quadrupole moment Q of −132 mb (Stone, IAEA, INDC(NDS)-0833, 2021).", "The hyperfine field rests on the calculated magnetic order, leaves out its orbital and dipolar parts, and isn't given as a value. At Sb in Pd₂MnSb it was 15% too large (Phys. Rev. C 13, OSTI 7362589).", "The isomer shift is against CaSnO₃ or SnO₂, from the density at the nucleus by a straight line that is fitted to the measured shifts of 27 sites. How well it ranks similar crystals hasn't been tested.", "Spin–orbit coupling is left out, which can move the gradients at and beside Pt and Sn. In our tests it moved some heavy elements' by next to nothing, and Bi's in Bi₂Se₃ by over half.", "The gradients are those of the magnetic state, whose order, uneven filling of the orbitals or slight distortion can give a site a gradient or an asymmetry that the structure's symmetry forbids.", "The remaining notes are on the crystal's structure and ground state.", "r²SCAN can give a metal moments that are too large, or that the real one lacks, and can choose the wrong order."], "structure": {"cell": {"a": 8.243, "b": 5.119, "c": 8.749}, "sites": [["Ni", "2a", 0, 0, 0], ["Ni", "2a", 0, 0, 0.5017], ["Ni", "4c", 0.239, 0, 0.1654], ["Ni", "4c", 0.2428, 0, 0.6655], ["Ni", "4d", 0, 0.2516, 0.2493], ["Ni", "4e", 0.5, 0.2507, 0.5863], ["Ni", "8f", 0.2359, 0.2496, 0.9201], ["Pt", "2b", 0.5, 0, 0.836], ["Sn", "2b", 0.5, 0, 0.3365]], "relaxed_in": "r²SCAN", "starting_structure": "a calculated one from the Alexandria database"}, "values": {"sites": {"Sn": {"isomer_shift_mm_per_s": 1.32, "quadrupole_splitting_mm_per_s": -0.44, "Vzz_1e21_V_per_m2": 4.86, "asymmetry": 0.72, "Vzz_axis": "along a", "contact_hyperfine_field_T": null}}}, "ground_state": {"method": "r²SCAN", "program": "dft", "energy_above_hull_meV_per_atom": 94, "magnetic_order": "ferromagnetic"}, "notes_on_the_results": {"notes": ["At Sn the calculation gives a contact hyperfine field of +21.4 T, counted as positive along the crystal's net spin moment.", "By Löwdin's projections, Sn's valence shell holds 1.40 s and 3.18 p electrons, of which the p orbital along the axis of Vzz holds 1.08 electrons, and the two across it 1.05 each on average. These counts move charge from anions to cations, so they compare only between sites with like neighbours, and to about 0.03 electron. In our tests an imbalance of under 0.2 electron followed the gradient poorly. In a few test crystals an s electron was worth about +3.6 mm/s of shift, and a p electron −0.4."]}, "run_times": {"this_property": ["r²SCAN single point with electric field gradients, 2 runs (16 atoms, spin-polarised): 5.2 min (500 k-points) and 16 min (1,024 k-points) on 16 vCPUs (Intel Xeon).", "r²SCAN single point (16 atoms, 1,200 k-points, spin-polarised): 15 min on 16 vCPUs (Intel Xeon).", "Together these used 9.5 vCPU-hours."]}}